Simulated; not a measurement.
{"formula": "La2Al2Sn", "space_group": "Cmcm", "property": "Bader charges", "method": {"name": "r²SCAN, with Bader's analysis of the density", "program": "our DFT code", "known_error": "In our tests on over 100 crystals, our DFT code's and VASP's mean charges of an element differed by 0.01 e in the median, and by about 0.3 e at most, in perchlorates, where our DFT code's match a calculation with all the electrons."}, "notes": ["Sites are numbered by element in the order of the structure's list, and are given only where an element's atoms differ by 0.05 e or more.", "A Bader charge is not an oxidation state: in a salt it's usually smaller, and in an alloy it also counts how the atoms share the space.", "Our own script averages the atoms' charges, and gives any maximum of the density on a bond between two like atoms of a non-metal or metalloid to those atoms.", "Electrons between the atoms, as in an electride, count as an atom's unless the density has a maximum there.", "The values leave out spin–orbit coupling.", "The remaining notes are on the crystal's structure and ground state.", "r²SCAN can give a metal moments that are too large, or that the real one lacks, and can choose the wrong order."], "caution": "The crystal's structure or ground state is in some doubt; see the notes after the results.", "values": {"mean_charges_e": {"La": 1.32, "Al": -0.36, "Sn": -1.92}, "charges_of_unlike_sites_e": {"La1": 1.39, "La2": 1.26}, "mean_basin_volumes_Å3": {"La": 26.3, "Al": 24.0, "Sn": 40.1}}, "structure": {"cell": {"a": 4.445, "b": 27.648, "c": 4.58}, "sites": [["La", "4c", 0, 0.07, 0.25], ["La", "4c", 0, 0.7037, 0.25], ["Al", "4c", 0, 0.3859, 0.25], ["Al", "4c", 0, 0.4778, 0.25], ["Sn", "4c", 0, 0.8283, 0.25]], "relaxed_in": "r²SCAN", "starting_structure": "a calculated one, made by putting other elements into a structure from the Materials Project or the Crystallography Open Database and relaxing it with the learned potential PET-OMat"}, "ground_state": {"method": "r²SCAN", "program": "our DFT code", "energy_above_hull_meV_per_atom": 3, "magnetic_order": "antiferromagnetic", "kind_of_order_is_decided_in_this_method": false}, "notes_on_the_results": {"notes": ["The remaining notes are on the crystal's structure and ground state.", "The magnetic order is undecided, since the lowest states are too close to rank with confidence."]}, "run_times": {"this_property": ["Our DFT code, r²SCAN single point with Bader charges (20 atoms, 216 k-points, spin-polarised): 2.9 min on 16 vCPUs (AMD EPYC)."]}}